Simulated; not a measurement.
{"fragment": "RhCl", "formula": "RhCl", "face": "Rh(100)", "about": "Part of a network of reactions for the thermal atomic layer deposition of Rh on itself. The slab was cut from the crystal at rev-vdW-DF2's lattice (a = 3.811 Å), and is 7.6 Å thick, with its lowest 60% of atoms held. In rev-vdW-DF2 its surface energy is 14% above that of the lowest face that was tried, (111). In rev-vdW-DF2's tests of this slab with Cl, CO and an adatom, a finer k-mesh than the energies' moved an energy of adsorption by up to 0.01 eV (0.6%), a wider cell (where the site was the same) by 0.007 eV (0.4%), and more held layers by 0.02 eV (1.1%), where the percentages are of those energies' mean size.", "method": "Plane-wave PAW DFT. rev-vdW-DF2 made the structures and vibrations, from starts that learned potentials proposed, and r²SCAN+rVV10, optB88-vdW and RPBE are single points on those structures. optB88-vdW is close kin to rev-vdW-DF2, so their agreement shows little, and RPBE has no dispersion, so it binds large fragments too weakly. A star marks what is adsorbed. Each fragment is alone in its cell on a clean face, where a film that grows is crowded and rough. Energies are electronic, with no zero-point energy unless they say so. The slab is Rh80, with its lowest 48 atoms held, in a cell of 1.16 nm² by 25 Å, with a dipole correction. Its k-mesh is 2×2 shifted for structures and 3×3 for energies, which are extrapolated from a Gaussian smearing of 0.2 eV. Each energy had a search for lower electronic states. rev-vdW-DF2's also tested for a magnet, and the other methods have spin only where it found one. Free molecules and solids were relaxed in rev-vdW-DF2 too, in cells and meshes of their own, and each method has one cutoff for them and the slab. Atoms count as bonded within 1.22 times the sum of their covalent radii plus 0.1 Å, and hollows of different stacking aren't told apart. Wavenumbers are with the slab held still, so by the reduced mass the stretch of a bond to one of its atoms is too low, by up to about half where that atom is much the lighter.", "search": "The learned potential PET-MAD relaxed 40 starts, which were made by docking it at random sites. It then tried 16 changes to the lowest. Another learned potential relaxed 48 more starts. DFT relaxed 2 of the proposed structures.", "known_errors": ["Against 9 binding energies of H, O and small molecules on Ru, Rh and Ir, derived from measurements, the mean absolute error was 0.33 eV (29% of the mean size) in rev-vdW-DF2, 0.49 (43%) in r²SCAN+rVV10, 0.33 (29%) in optB88-vdW and 0.29 (25%) in RPBE. In rev-vdW-DF2, all of them were too strong. RPBE's error is mostly that of NH₃ and two alkanes, which it binds too weakly or not at all. In rev-vdW-DF2, 7 differences between them of over 0.2 eV (0.61 on average) were 25% off, and 100% had the right sign. So rev-vdW-DF2 missed our pass mark (0.2 eV and 25%, with differences under 50% off and 85% right in sign). Trends between faces are barely tested. No measured case had a halogen, a precursor or a large ligand, or was on Mo or a compound.", "In all 26 whole reactions that were checked against tabulated enthalpies (of metal halides, carbonyls and RuO₄), all four methods put the way from the gaseous precursor to the film too far uphill, by a mean 1.6 to 1.9 eV a molecule (47% to 57% of the mean size). Their spread doesn't show this error, and how it's shared among the steps is unknown.", "A random 75 early fragments were searched again, about three times as hard and from another seed. In rev-vdW-DF2 that found a state over 0.1 eV lower (3% of a mean formation energy) in 6 of them, by at most 0.8 eV. The larger ones among them had had about 50 to 65 starts on PET-MAD, where later ones have 112."], "first_starts_that_became_something_else_on_PET-MAD": {"Rh* + Cl*": 17}, "formation_energy_eV": {"reaction": "Rh(solid) + HCl(g) → RhCl* + 0.5 H2(g)", "rev-vdW-DF2": -0.49, "r²SCAN+rVV10": -0.58, "optB88-vdW": -0.59, "RPBE": -0.4, "range": "0.19 eV, 37% of their mean size (0.10 eV without RPBE)", "signs": "agree"}, "in_rev-vdW-DF2": {"bonded": "Rh to 4 Rh", "bonds_to_the_slab_Å": {"Rh1–Rh(s)": [2.52, 2.52, 2.52, 2.52]}, "own_bonds_Å": {"Rh1–Cl2": 2.19}, "bader_charge_e": -0.16, "bader_charges_e": {"Rh1": 0.21, "Cl2": -0.37}, "work_function_eV": {"clean": 5.37, "with_it": 5.79}, "d_band_centre_of_the_bonded_atoms_when_clean_eV": -1.69, "largest_move_of_a_slab_atom_Å": 0.07, "wavenumbers_cm-1": "37 37 128 128 153 393", "poses_and_their_eV_above_it_on_the_structures_mesh": [["Rh to 4 Rh", 0.0], ["Rh to 4 Rh; Cl to 1 Rh", 0.14]], "structure_Å": "Rh1 0.00 0.00 1.66; Cl2 0.00 0.00 3.85; Rh(s) 1.37 -1.37 0.06; Rh(s) 1.37 1.37 0.06; Rh(s) -1.37 -1.37 0.06; Rh(s) -1.37 1.37 0.06"}, "run_times": ["a search for a fragment's poses with the learned potential PET-MAD (82 atoms): 202 s on 16 vCPUs (AMD EPYC).", "relaxations with a learned potential, and not DFT (82 atoms): 7 s on one shared H100.", "rev-vdW-DF2 relaxation of a slab, 3 runs (80 to 82 atoms): 67 to 186 s each on 16 vCPUs (Intel Xeon).", "rev-vdW-DF2 single point on a slab, with a search for lower electronic states, 3 runs (80 to 82 atoms): 36 to 631 s each on 16 vCPUs (AMD EPYC, Intel Xeon).", "r²SCAN+rVV10 single point on a slab, with a search for lower electronic states, 2 runs (80 to 82 atoms): 157 to 349 s each on 16 vCPUs (AMD EPYC, Intel Xeon).", "optB88-vdW single point on a slab, with a search for lower electronic states, 2 runs (80 to 82 atoms): 88 to 129 s each on 16 vCPUs (AMD EPYC, Intel Xeon).", "RPBE single point on a slab, with a search for lower electronic states, 2 runs (80 to 82 atoms): 136 to 153 s each on 16 vCPUs (Intel Xeon).", "rev-vdW-DF2 force constants of an adsorbate by finite differences in the DFT code (82 atoms): 300 s on 16 vCPUs (AMD EPYC)."]}